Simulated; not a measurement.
{"formula": "Mg2AuZn", "space_group": "P2_1/m", "property": "electric field gradients and quadrupole couplings", "method": {"name": "r²SCAN", "program": "dft", "known_error": "These runs use's own PAW data, which differ from the ground state's."}, "notes": ["The gradients are for atoms at rest. Vzz is the tensor's principal value of largest size. A coupling is the size of eQVzz/h, for the isotope's tabulated quadrupole moment Q (Stone, IAEA, INDC(NDS)-0833, 2021). A site's number counts its element's sites in the structure's order.", "Spin–orbit coupling is left out, which can move the gradients at and beside Au. In our tests it moved some heavy elements' by next to nothing, and Bi's in Bi₂Se₃ by over half."], "caution": "Some of these results are doubtful; see the notes after them.", "structure": {"cell": {"a": 5.473, "b": 4.417, "c": 6.231, "beta": 107.07}, "sites": [["Mg", "2e", 0.1601, 0.25, 0.4164], ["Mg", "2e", 0.1991, 0.25, 0.9203], ["Au", "2e", 0.6332, 0.25, 0.2975], ["Zn", "2e", 0.6478, 0.25, 0.7674]], "relaxed_in": "r²SCAN", "starting_structure": "a calculated one from the Alexandria database"}, "values": {"sites": {"Mg1": {"Vzz_1e21_V_per_m2": -0.5, "asymmetry": 0.97, "isotope": "25Mg", "quadrupole_coupling_size_MHz": 2.4, "highest_NQR_line_MHz": 0.637}, "Mg2": {"Vzz_1e21_V_per_m2": -0.31, "asymmetry": 0.09, "isotope": "25Mg", "quadrupole_coupling_size_MHz": 1.5, "highest_NQR_line_MHz": 0.451}, "Au": {"Vzz_1e21_V_per_m2": 20.8, "asymmetry": 0.42, "Vzz_axis": "along c (towards a neighbouring Zn)", "isotope": "197Au", "quadrupole_coupling_size_MHz": 275, "highest_NQR_line_MHz": 142}, "Zn": {"Vzz_1e21_V_per_m2": 5.48, "asymmetry": 0.64, "isotope": "67Zn", "quadrupole_coupling_size_MHz": 16.2, "highest_NQR_line_MHz": 4.55}}}, "ground_state": {"method": "r²SCAN", "program": "dft", "energy_above_hull_meV_per_atom": 31, "magnetic_order": "none"}, "notes_on_the_results": {"notes": ["By Löwdin's projections in the DFT code, Au's d orbitals hold 9.81 electrons, and dxy + dx²−y² − (dxz + dyz)/2 − dz² is −0.02, with z along the axis of Vzz. These counts move charge from anions to cations, so they compare only between sites with like neighbours, and to about 0.03 electron. A positive imbalance makes Vzz more positive, but uneven p orbitals, which aren't counted, often outweigh it.", "The gradient at Au is less sure than the known error says. Those of linear gold(I) were 11 to 38% too small, and those of square-planar gold(III) up to 1.9 mm/s off, most of all where the measured one is near zero.", "At Mg1, Mg2 and Zn, a coarser mesh of k-points may change the gradient by up to a quarter, or by 0.04 × 10²¹ V/m² where it is small.", "Where the asymmetry is near 1, Vzz's sign and axis say little.", "The remaining notes are on the crystal's structure and ground state.", "Another structure of this formula, one built by analogy with a form of Mg₂CuZn, in space group Cmcm, lies 26 meV per atom below the crystal."]}, "run_times": {"this_property": ["r²SCAN single point with electric field gradients (8 atoms, 2,704 k-points): 53 s on 16 vCPUs (Intel Xeon).", "r²SCAN single point with electric field gradients on a coarser k-mesh as a check (8 atoms, 1,260 k-points): 88 s on 4 vCPUs (Intel Xeon).", "r²SCAN single point (8 atoms, 588 k-points): 12 s on 16 vCPUs (AMD EPYC).", "Together these used 23 vCPU-minutes."]}}